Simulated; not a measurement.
{"formula": "PtVSe5", "space_group": "Cmcm", "property": "electric field gradients and quadrupole couplings", "method": {"name": "r²SCAN+rVV10", "program": "dft", "known_error": "In our tests on 74 crystals, 83 quadrupole couplings of various elements lay typically 10% from the measured ones, and within 25% four times in five, though small ones can be far off."}, "notes": ["The gradients are for atoms at rest. Vzz is the tensor's principal value of largest size. A coupling is the size of eQVzz/h, for the isotope's tabulated quadrupole moment Q (Stone, IAEA, INDC(NDS)-0833, 2021). A site's number counts its element's sites in the structure's order.", "Spin–orbit coupling is left out, which can move the gradients at and beside Pt. In our tests it moved some heavy elements' by next to nothing, and Bi's in Bi₂Se₃ by over half."], "caution": "Some of these results are doubtful; see the notes after them.", "structure": {"cell": {"a": 3.41, "b": 12.367, "c": 14.184}, "sites": [["Pt", "4a", 0, 0, 0], ["V", "4c", 0, 0.4922, 0.25], ["Se", "4c", 0, 0.8426, 0.25], ["Se", "8f", 0, 0.0999, 0.1521], ["Se", "8f", 0, 0.3885, 0.085]], "relaxed_in": "r²SCAN+rVV10", "starting_structure": "a guess, made by putting other elements into a structure that a learned potential had relaxed, and scaling its cell"}, "values": {"sites": {"Pt": {"Vzz_1e21_V_per_m2": null}, "V": {"Vzz_1e21_V_per_m2": -3.22, "asymmetry": 0.14, "Vzz_axis": "along c", "isotope": "51V", "quadrupole_coupling_size_MHz": 4.05, "highest_NQR_line_MHz": 0.867}, "Se1": {"Vzz_1e21_V_per_m2": -14.4, "asymmetry": 0.57}, "Se2": {"Vzz_1e21_V_per_m2": 14.4, "asymmetry": 0.28}, "Se3": {"Vzz_1e21_V_per_m2": -20.2, "asymmetry": 0.22}}}, "ground_state": {"method": "r²SCAN+rVV10", "program": "dft", "energy_above_hull_meV_per_atom": 96, "magnetic_order": "none"}, "notes_on_the_results": {"notes": ["In 10²¹ V/m², Vzz comes out as −5.64 (asymmetry 0.28) at Pt. That isn't given as a value, since it's what is left of large parts that cancel, on which our codes have disagreed.", "By Löwdin's projections, V's d orbitals hold 3.81 electrons, and dxy + dx²−y² − (dxz + dyz)/2 − dz² is −0.26, with z along the axis of Vzz. These counts move charge from anions to cations, so they compare only between sites with like neighbours, and to about 0.03 electron. A positive imbalance makes Vzz more positive, but uneven p orbitals, which aren't counted, often outweigh it.", "At Se1, Se2 and Se3, a coarser mesh of k-points may change the gradient by up to a quarter, or by 0.04 × 10²¹ V/m² where it is small."]}, "run_times": {"this_property": ["r²SCAN+rVV10 single point with electric field gradients, 2 runs (14 atoms): 26 s (324 k-points) and 51 s (720 k-points) on 16 vCPUs (Intel Xeon).", "r²SCAN+rVV10 single point (14 atoms, 324 k-points): 29 s on 16 vCPUs (Intel Xeon).", "Together these used 28 vCPU-minutes."]}}